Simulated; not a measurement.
{"formula": "TiS2", "space_group": "P6_3mc", "property": "piezoelectric response", "method": {"name": "r²SCAN+rVV10, from the Berry phases and stresses of strained cells, the Born charges and the vibrations at Γ, at 0 K, with the response to a field in r²SCAN", "program": "dft", "known_error": "In our tests of r²SCAN on three crystals like wurtzite, d₃₃ was 2 to 20% from the measured one, and a soft crystal's coefficients, or those whose electrons' and atoms' parts largely cancel, can be much further off."}, "notes": ["The coefficients are the independent ones of one domain, in Voigt's notation, with x along a and y in the plane of a and b. e is for a held strain, and d for a free crystal. Both change sign in the inverted crystal."], "caution": "Some of these results are doubtful; see the notes after them.", "structure": {"cell": {"a": 3.411, "c": 11.697}, "sites": [["Ti", "2b", "1/3", "2/3", 0], ["S", "2a", 0, 0, 0.1205], ["S", "2b", "1/3", "2/3", 0.3801]], "relaxed_in": "r²SCAN+rVV10", "starting_structure": "a calculated one from the Open Quantum Materials Database"}, "values": {"largest_longitudinal_e_C_per_m2": 0.14, "largest_longitudinal_d_pC_per_N": 3.5, "largest_shear_d_pC_per_N": 3.3, "size_of_hydrostatic_d_pC_per_N": 3.7, "largest_longitudinal_g_mV_m_per_N": 56.8, "largest_thickness_coupling_k2_percent": 0.8, "largest_shear_thickness_coupling_k2_percent": 0.1, "largest_clamped_film_e31f_C_per_m2": 0.06, "largest_harvesting_figure_GPa": 0.01, "e_C_per_m2": {"e15": -0.02, "e31": 0.05, "e33": 0.14}, "d_pC_per_N": {"d15": -2.6, "d31": 0.1, "d33": 3.5}, "elastic_constants_GPa": {"C11": 154, "C12": 32.2, "C13": 9.9, "C33": 39.8, "C44": 7.5}}, "ground_state": {"method": "r²SCAN+rVV10", "program": "dft", "energy_above_hull_meV_per_atom": 6, "magnetic_order": "none"}, "notes_on_the_results": {"notes": ["Those differ slightly, which adds to the error of any difference between the runs, and can by itself fail a check.", "The longitudinal e is largest in size along c, at +0.14 C/m². Of that, +0.07 comes from the electrons with the atoms held, and +0.07 from the atoms' shifts, to which the vibration at 342 cm⁻¹ (100% S, by kinetic energy) gives +0.09.", "A plate's most nearly longitudinal thickness vibration has a coupling k² of up to 0.8%, with the plate's normal along c. Along it, the static permittivity with the cell held is 7.0, and the stiffness against stretching is 40 GPa. A shear thickness vibration's k² is up to 0.1%, with the normal along any direction 28° from c. Its motion is along (x, y, z) = (−0.53, 0.00, 0.84) if the normal lies between x and z, with an e of 0.08 C/m² in size and a stiffness at zero field of 28.2 GPa. The static permittivity along that normal is 40.8.", "In a film that its substrate holds in the plane, the transverse coefficient e₃₁,f, which is the charge on its faces for a stretch in the plane, is up to 0.06 C/m² in size, with the film's normal along any direction 61° from c. With that normal, e₃₁,f is +0.06 C/m² for a stretch along (x, y, z) = (−0.48, 0.00, 0.88) if the normal lies between x and z, against +0.02 for one across that. Of the +0.06, +0.01 comes from the electrons with the atoms held, and +0.05 from the atoms' shifts. The harvesting figure e₃₁,f²/ε is under 0.1 GPa.", "In size, the largest longitudinal d is 3.5 pC/N, along c. The largest voltage coefficient g of a plate with electrodes on its faces, which is d over the free crystal's permittivity, both along its normal, is 56.8 mV m/N, along c. The largest shear coefficient of any cut is 3.3 pC/N in size, with the field along any direction 31° from c, and the shear in a plane that contains the field. The hydrostatic coefficient, which is the polarisation that an equal pressure on all sides gives, is 3.7 pC/N in size. For a field along the polar axis, in whichever sense gives the larger result, the least of the three principal strain coefficients is 0.1 pC/N. That is no further from zero than its error of 0.8 pC/N, so its sign isn't settled.", "The remaining notes are on the crystal's structure and ground state.", "The crystal lies 6 meV per atom above another structure of this formula, one from the Materials Project in space group P-3m1.", "In r²SCAN+rVV10, a gap as narrow as this crystal's is often half the real one, or less."]}, "run_times": {"this_property": ["r²SCAN+rVV10 finite-difference Γ-point phonons with their ground state (6 atoms, 484 k-points): 38 s on 16 vCPUs (Intel Xeon).", "r²SCAN DFPT permittivity and Born charges with their ground state (6 atoms, 484 k-points, 1,296-point k-mesh for the density and further k-points of its own for the field's response): 38 s on 16 vCPUs (Intel Xeon).", "r²SCAN+rVV10 single point with Berry-phase polarisation, 3 runs (6 atoms, 676 k-points): 19 s each on 4 vCPUs (Intel Xeon), summing to 57 s.", "r²SCAN+rVV10 single point with Berry-phase polarisation (6 atoms, 676 k-points): 22 s on 16 vCPUs (Intel Xeon).", "r²SCAN+rVV10 single point with Berry-phase polarisation (6 atoms, 676 k-points): 39 s on 16 vCPUs (Intel Xeon).", "Together these used 40 vCPU-minutes."]}}